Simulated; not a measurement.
{"formula": "CsMnNpCl6", "space_group": "Imma", "property": "electric field gradients and quadrupole couplings", "method": {"name": "r²SCAN+U (U = 1.7 eV on Mn and 1 eV on Np)", "program": "dft", "known_error": "In our tests on 74 crystals, none a known magnet or with a U, 83 quadrupole couplings lay typically 10% from the measured ones, but small ones can be far off, and in four salts with nearly degenerate d orbitals Fe's Mössbauer splittings were mostly 1.6 to 3 times too large."}, "notes": ["The gradients are for atoms at rest. Vzz is the tensor's principal value of largest size. A coupling is the size of eQVzz/h, for the isotope's tabulated quadrupole moment Q (Stone, IAEA, INDC(NDS)-0833, 2021). A site's number counts its element's sites in the structure's order.", "Spin–orbit coupling is left out, which can move the gradients at and beside Np. In our tests it moved some heavy elements' by next to nothing, and Bi's in Bi₂Se₃ by over half.", "The gradients are those of the magnetic state, whose order, uneven filling of the orbitals or slight distortion can give a site a gradient or an asymmetry that the structure's symmetry forbids. Where it makes a site's atoms differ, the largest is given. An NQR line leaves out the hyperfine field of that order, which would split it.", "The remaining notes are on the crystal's structure and ground state.", "The ground state's moments on neptunium are the spins alone, without the orbital moments that spin–orbit coupling brings. The real moments on neptunium, and their order, may be quite different, or they may vanish.", "In our tests on five chlorides and bromides, the gap in r²SCAN with a U was up to 1.5 eV too narrow.", "With spin–orbit coupling a gap in r²SCAN+U is usually too narrow, so it needn't be nearer the real one than the gap without.", "r²SCAN+U can choose the wrong magnetic order, or give one to a crystal that really has none."], "caution": "Some of these results are doubtful; see the notes after them.", "values": {"sites": {"Cs": {"Vzz_1e21_V_per_m2": 3.24, "asymmetry": 0.95, "isotope": "133Cs", "quadrupole_coupling_size_MHz": 0.268, "highest_NQR_line_MHz": 0.052}, "Mn": {"Vzz_1e21_V_per_m2": -3.63, "asymmetry": 0.01, "isotope": "55Mn", "quadrupole_coupling_size_MHz": 29.0, "highest_NQR_line_MHz": 8.69}, "Np": {"Vzz_1e21_V_per_m2": null}, "Cl1": {"Vzz_1e21_V_per_m2": 10.1, "asymmetry": 0.35, "Vzz_axis": "along a", "isotope": "35Cl", "quadrupole_coupling_size_MHz": 19.9, "highest_NQR_line_MHz": 10.2}, "Cl2": {"Vzz_1e21_V_per_m2": 3.93, "asymmetry": 0.48, "Vzz_axis": "along b", "isotope": "35Cl", "quadrupole_coupling_size_MHz": 7.77, "highest_NQR_line_MHz": 4.03}, "Cl3": {"Vzz_1e21_V_per_m2": 5.53, "asymmetry": 0.49, "Vzz_axis": "at 18° to its shortest bond (to Mn)", "isotope": "35Cl", "quadrupole_coupling_size_MHz": 10.9, "highest_NQR_line_MHz": 5.67}}}, "structure": {"cell": {"a": 9.446, "b": 10.004, "c": 13.713}, "sites": [["Cs", "4e", 0, 0.25, 0.5385], ["Mn", "4c", 0.25, 0.25, 0.25], ["Np", "4a", 0, 0, 0], ["Cl", "4e", 0, 0.25, 0.2885], ["Cl", "4e", 0, 0.25, 0.9106], ["Cl", "16j", 0.2253, 0.0668, 0.1175]], "relaxed_in": "r²SCAN+U (U = 1.7 eV on Mn and 1 eV on Np)", "starting_structure": "a calculated one from the Alexandria database"}, "ground_state": {"method": "r²SCAN+U", "program": "dft", "energy_above_hull_meV_per_atom": 92, "magnetic_order": "antiferromagnetic"}, "notes_on_the_results": {"notes": ["In 10²¹ V/m², Vzz comes out as −24.2 (asymmetry 0.42) at Np. That isn't given as a value, since the f shell may be partly filled, and this calculation can't be relied on for which of its orbitals are filled.", "By Löwdin's projections, Cl1's p orbital along the axis of Vzz holds 1.80 electrons, and the two across it 1.92 each on average; Cl2's p orbital along the axis of Vzz holds 1.75 electrons, and the two across it 1.85 each on average; Cl3's p orbital along the axis of Vzz holds 1.78 electrons, and the two across it 1.88 each on average. These counts move charge from anions to cations, so they compare only between sites with like neighbours, and to about 0.03 electron. In our tests an imbalance of under 0.2 electron followed the gradient poorly.", "Where the asymmetry is near 1, Vzz's sign and axis say little.", "The remaining notes are on the crystal's structure and ground state.", "The electrons with a U may settle in several states, and this is the lowest that a search found in this cell.", "The ground state's band edges weren't searched for again with spin–orbit coupling, so its gap with that may be too wide."]}, "run_times": {"this_property": ["r²SCAN+U single point with electric field gradients (36 atoms, 36 k-points, spin-polarised): 2.5 min on 16 vCPUs (AMD EPYC).", "r²SCAN+U single point (36 atoms, 36 k-points, spin-polarised): 7.3 min on 16 vCPUs (Intel Xeon).", "Together these used 2.6 vCPU-hours."]}}